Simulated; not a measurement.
{"step": "Mo(acac)* → Mo(CH3C(O)CHC(CH2)O)* + H*", "abbreviations": {"acac": "acetylacetonate, C5H7O2"}, "face": "Mo(111)", "about": "Part of a network of reactions for the thermal atomic layer deposition of Mo on itself. The slab was cut from the crystal at rev-vdW-DF2's lattice (a = 3.149 Å), and is 9.7 Å thick, with its lowest 50% of atoms held. In rev-vdW-DF2 its surface energy is 8% above that of the lowest face that was tried, (110). In rev-vdW-DF2's tests of this slab with Cl, CO and an adatom, a finer k-mesh than the energies' moved an energy of adsorption by up to 0.03 eV (1.5%), a wider cell (where the site was the same) by 0.010 eV (0.6%), and more held layers by 0.06 eV (3.7%), where the percentages are of those energies' mean size.", "method": "Plane-wave PAW DFT in our DFT code. rev-vdW-DF2 made the structures and vibrations, from starts that learned potentials proposed, and r²SCAN+rVV10, optB88-vdW and RPBE are single points on those structures. optB88-vdW is close kin to rev-vdW-DF2, so their agreement shows little, and RPBE has no dispersion, so it binds large fragments too weakly. A star marks what is adsorbed. Each fragment is alone in its cell on a clean face, where a film that grows is crowded and rough. Energies are electronic, with no zero-point energy unless they say so. The slab is Mo84, with its lowest 42 atoms held, in a cell of 1.20 nm² by 27.5 Å, with a dipole correction. Its k-mesh is 2×2 shifted for structures and 3×3 shifted for energies, which are extrapolated from a Gaussian smearing of 0.2 eV. Each energy had a search for lower electronic states. rev-vdW-DF2's also tested for a magnet, and the other methods have spin only where it found one. Wavenumbers are with the slab held still, so by the reduced mass the stretch of a bond to one of its atoms is too low, by up to about half where that atom is much the lighter. Reactants and products are each at their lowest found, and apart, from runs that aren't among those timed here. Atoms count as bonded within 1.22 times the sum of their covalent radii plus 0.1 Å, and hollows of different stacking aren't told apart.", "search": "The learned potential PET-MAD began 18 scans and 40 guesses with the bonds half made, and refined the lowest, which it also tried at 24 other places. Another learned potential climbed from 32 copies of the lowest tops. DFT tried 3 of the lowest paths, and a lower one may exist. Moves between sites and conformers are taken to be faster than the step. One calculator jumped between all these structures, which is the likely cause of any warning on its trajectory's energy.", "known_errors": ["Against 15 barriers of small molecules on Ru, Rh, Ir and NiAl, derived from measurements (three are those of functionals that match molecular beams, one of them RPBE), the mean absolute error was 0.41 eV (46% of the mean size) in rev-vdW-DF2, 0.50 (55%) in r²SCAN+rVV10, 0.35 (39%) in optB88-vdW and 0.16 (18%) in RPBE. On average rev-vdW-DF2 put the 7 from the gas 0.56 eV (77%) too low, the 5 splittings on the surface 0.29 eV (31%) too low and the 3 recombinations 0.28 eV (22%) too high. In rev-vdW-DF2, 29 differences between them of over 0.2 eV (0.87 on average) were 58% off, and 86% had the right sign. So rev-vdW-DF2 missed our pass mark (0.2 eV and 25%, with differences under 50% off and 85% right in sign). RPBE met it. Trends between faces are barely tested. No measured case had a halogen, a precursor or a large ligand, or was on Mo or a silicide.", "In all 26 whole reactions that were checked against tabulated enthalpies (of metal halides, carbonyls and RuO₄), all four methods put the way from the gaseous precursor to the film too far uphill, by a mean 1.6 to 1.9 eV a molecule (47% to 57% of the mean size). Their spread doesn't show this error, and how it's shared among the steps is unknown.", "A random 162 steps were searched again on PET-MAD alone, about three times as hard and from another seed. In rev-vdW-DF2 its top was over 0.1 eV lower (about 14% of a typical barrier) in 24, and that much higher in 11. Only 10 of the lower ones were converged saddles that lead to the products, and those were at most 0.5 eV lower.", "As a test of the program alone, VASP made r²SCAN+rVV10 single points on the same structures for 1099 steps of smaller fragments without spin. Its barriers differed from our DFT code's by a mean 0.004 eV (0.6% of their mean size), and by at most 0.03."], "outcome": "The top is a saddle that was converged on DFT's forces, with a negative curvature along its mode. DFT relaxations from its two sides gave the structures before and after it. Those could stop at 0.05 eV/Å, so either may be a shelf and no true minimum.", "top_above_the_reactants_eV": {"rev-vdW-DF2": 0.46, "r²SCAN+rVV10": 0.44, "optB88-vdW": 0.52, "RPBE": 0.57, "range": "0.13 eV, 26% of their mean size (0.08 eV without RPBE)"}, "reaction_energy_eV": {"rev-vdW-DF2": -0.58, "r²SCAN+rVV10": -0.71, "optB88-vdW": -0.57, "RPBE": -0.37, "range": "0.34 eV, 61% of their mean size (0.14 eV without RPBE)", "signs": "agree"}, "rates": {"about": "By transition-state theory, at kT/h over the highest in free energy of the top and the two sides, with no tunnelling, diffusion or count of equivalent paths. Where two fragments meet, a constant is per site, and is to be multiplied by both coverages. The adsorbate's atoms vibrate harmonically on a rigid slab, with imaginary modes and those under 50 cm⁻¹ raised to that, which understates the entropy of what is loosely bound.", "°C": [200, 300, 400], "forward": {"rev-vdW-DF2_zero_point_change_to_the_top_eV": -0.15, "rev-vdW-DF2_prefactor_over_the_top_at_300_°C_per_s": "2.5e+12", "log10_rate_constant_per_s": {"rev-vdW-DF2": [9.0, 9.6, 10.1], "r²SCAN+rVV10": [9.3, 9.9, 10.3], "optB88-vdW": [8.4, 9.2, 9.7], "RPBE": [7.9, 8.7, 9.3], "range": [1.4, 1.2, 1.0], "range_without_RPBE": [0.9, 0.7, 0.6]}}, "backward": {"rev-vdW-DF2_zero_point_change_to_the_top_eV": 0.01, "rev-vdW-DF2_prefactor_over_the_top_at_300_°C_per_s": "1.1e+13", "log10_rate_constant_per_s": {"rev-vdW-DF2": [1.7, 3.7, 5.1], "r²SCAN+rVV10": [0.7, 2.9, 4.4], "optB88-vdW": [1.2, 3.3, 4.8], "RPBE": [2.9, 4.7, 6.0], "range": [2.2, 1.8, 1.6], "range_without_RPBE": [1.0, 0.8, 0.7]}}}, "in_rev-vdW-DF2": {"apart": {"Mo(acac)*": "Mo to 7 Mo; C to 1 Mo (×2); O to 1 Mo (×2); C to 2 Mo", "Mo(CH3C(O)CHC(CH2)O)*": "Mo to 7 Mo; C to 1 Mo (×4); O to 2 Mo (×2); H to 1 Mo", "H*": "H to 2 Mo"}, "along_the_path": {"before": {"eV_against_the_top_on_the_structures_mesh": -0.47, "parting_C2–H3_Å": 1.1, "bonded": "Mo to 7 Mo; C to 1 Mo (×2); O to 1 Mo (×2); C to 2 Mo"}, "top": {"eV_against_the_top_on_the_structures_mesh": 0.0, "parting_C2–H3_Å": 1.51, "bonded": "Mo to 7 Mo; C to 1 Mo (×4); H to 2 Mo; O to 1 Mo (×2)"}, "after": {"eV_against_the_top_on_the_structures_mesh": -0.67, "parting_C2–H3_Å": 3.0, "bonded": "Mo to 7 Mo; C to 1 Mo (×3); H to 3 Mo; O to 1 Mo (×2); C to 2 Mo"}}, "at_the_top": {"bonds_to_the_slab_Å": {"Mo1–Mo(s)": [2.47, 2.59, 2.65, 2.81, 3.01, 3.03, 3.08], "C2–Mo(s)": [2.47], "H3–Mo(s)": [1.93, 2.04], "C6–Mo(s)": [2.27], "O7–Mo(s)": [2.21], "C8–Mo(s)": [2.32], "C10–Mo(s)": [2.42], "O15–Mo(s)": [2.13]}, "own_bonds_Å": {"C2–C6": 1.43, "Mo1–O7": 2.11, "C6–O7": 1.38, "C6–C8": 1.46, "C8–C10": 1.46, "C10–C11": 1.51, "Mo1–O15": 2.19, "C10–O15": 1.36}, "bader_charge_e": -1.23, "bader_charges_e": {"Mo1": 0.47, "C2": -0.09, "C6": 0.4, "O7": -1.07, "C8": -0.23, "C10": 0.43, "C11": 0.02, "O15": -1.09}, "work_function_eV": {"clean": 4.27, "with_it": 3.96}, "d_band_centre_of_the_bonded_atoms_when_clean_eV": -0.18, "largest_move_of_a_slab_atom_Å": 0.28, "wavenumbers_cm-1": "817i 97 110 136 137 187 207 215 220 238 265 271 333 360 370 429 461 487 520 554 665 755 842 905 918 975 983 1028 1065 1085 1219 1231 1251 1336 1348 1354 1406 1414 1418 2762 2890 2958 2980 2999 3075", "structure_Å": "Mo1 0.00 0.00 0.91; C2 -1.55 -3.61 2.15; H3 -2.66 -3.55 1.12; H4 -1.28 -4.67 2.02; H5 -2.26 -3.40 2.96; C6 -0.50 -2.66 2.00; O7 -0.96 -1.38 2.18; C8 0.91 -2.98 1.73; H9 1.19 -3.99 2.12; C10 1.97 -2.00 1.92; C11 3.24 -2.47 2.59; H12 3.04 -2.60 3.67; H13 4.05 -1.73 2.47; H14 3.57 -3.43 2.18; O15 1.69 -0.68 2.12; Mo(s) -0.04 -0.07 -1.56; Mo(s) 1.68 1.93 -0.71; Mo(s) -2.60 0.44 -0.69; Mo(s) 0.84 -2.50 -0.54; Mo(s) -0.84 2.32 0.10; Mo(s) 2.52 -0.41 0.18; Mo(s) -1.81 -2.05 0.26; Mo(s) -3.42 -3.97 -0.73"}}, "run_times": ["a search for a fragment's poses with the learned potential PET-MAD (99 atoms): 2,124 s on 16 vCPUs (Intel Xeon).", "a search for a step's saddles with the learned potential PET-MAD (99 atoms): 672 s on 16 vCPUs (Intel Xeon).", "rev-vdW-DF2 search for a saddle and its ends in our DFT code, with the learned potential PET-MAD choosing the steps, 2 runs (99 atoms): 876 to 2,053 s each on 16 vCPUs (AMD EPYC, Intel Xeon).", "rev-vdW-DF2 relaxation of a slab in our DFT code (84 atoms): 71 s on 16 vCPUs (Intel Xeon).", "rev-vdW-DF2 single point on a slab in our DFT code, with a search for lower electronic states, 3 runs (84 to 99 atoms): 73 to 1,626 s each on 16 vCPUs (AMD EPYC, Intel Xeon).", "r²SCAN+rVV10 single point on a slab in our DFT code, with a search for lower electronic states, 2 runs (84 to 99 atoms): 220 to 551 s each on 16 vCPUs (AMD EPYC, Intel Xeon).", "optB88-vdW single point on a slab in our DFT code, with a search for lower electronic states, 2 runs (84 to 99 atoms): 70 to 177 s each on 16 vCPUs (AMD EPYC, Intel Xeon).", "RPBE single point on a slab in our DFT code, with a search for lower electronic states, 2 runs (84 to 99 atoms): 80 to 138 s each on 16 vCPUs (AMD EPYC, Intel Xeon).", "searches for saddles and their ends with a learned potential, and not DFT (99 atoms): 14 s on one shared H100.", "rev-vdW-DF2 force constants of an adsorbate by finite differences in our DFT code, 3 runs (99 atoms): 621 to 4,825 s each on 16 vCPUs (AMD EPYC, Intel Xeon)."]}